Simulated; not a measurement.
{"formula": "Sr6Ca2CuCo7O24", "space_group": "P1", "property": "band gap", "method": {"name": "HSE06, without phonons or spin–orbit coupling", "program": "dft", "known_error": "In our tests HSE06 and r²SCAN disagreed on which magnets are half-metals, as on Co₂MnSi and Co₂FeSi, and we have no test of one spin's gap against measurement."}, "notes": ["HSE06 exaggerates a metal's splitting of the spins, and can make a half-metal of one that really has no such gap, or no moments.", "The calculation keeps the crystal's symmetry, so it could miss a gap that needs orbitals or charges to order, or atoms to pair.", "The remaining notes are on the crystal's structure and ground state.", "r²SCAN binds monovalent Cu in oxides too weakly against divalent Cu and the metal, by about 0.1 eV for each Cu atom in our test against measurement. So it makes Cu₂O unstable against CuO and Cu, though the real one is stable.", "r²SCAN+U can choose the wrong magnetic order, or give one to a crystal that really has none.", "With a U, an order of the d orbitals can distort a crystal far more than it really does."], "caution": "Some of these results are doubtful; see the notes after them.", "structure": {"cell": {"a": 7.612, "b": 7.639, "c": 7.659, "alpha": 90.26, "beta": 90.14, "gamma": 90.05}, "sites": [["Sr", "1a", 0, 0, 0], ["Sr", "1a", 0.0026, 0.5007, 0.0011], ["Sr", "1a", 0.0061, 0.0043, 0.4975], ["Sr", "1a", 0.0105, 0.5032, 0.4993], ["Sr", "1a", 0.4959, 0.9968, 0.9992], ["Sr", "1a", 0.5018, 0.5027, 0.4995], ["Ca", "1a", 0.4859, 0.4961, 0.0006], ["Ca", "1a", 0.4961, 0.0006, 0.4941], ["Cu", "1a", 0.2529, 0.2504, 0.2493], ["Co", "1a", 0.2545, 0.2513, 0.7494], ["Co", "1a", 0.2536, 0.7508, 0.2486], ["Co", "1a", 0.2536, 0.7522, 0.7489], ["Co", "1a", 0.7472, 0.7514, 0.7486], ["Co", "1a", 0.7484, 0.7505, 0.2484], ["Co", "1a", 0.7489, 0.2511, 0.7496], ["Co", "1a", 0.7495, 0.2519, 0.249], ["O", "1a", 0.003, 0.2259, 0.7496], ["O", "1a", 0.0029, 0.7558, 0.2795], ["O", "1a", 0.0178, 0.7722, 0.7268], ["O", "1a", 0.2256, 0.7621, 0.9999], ["O", "1a", 0.2271, 0.5008, 0.7592], ["O", "1a", 0.2502, 0.5073, 0.2396], ["O", "1a", 0.2542, 0.2429, 0.9924], ["O", "1a", 0.256, 0.2574, 0.5065], ["O", "1a", 0.2662, 0.994, 0.2616], ["O", "1a", 0.2844, 0.7477, 0.4991], ["O", "1a", 0.2895, 0.0015, 0.7324], ["O", "1a", 0.4886, 0.722, 0.782], ["O", "1a", 0.5001, 0.2894, 0.7571], ["O", "1a", 0.5013, 0.7368, 0.2067], ["O", "1a", 0.5123, 0.2572, 0.2467], ["O", "1a", 0.7099, 0.7683, 0.4971], ["O", "1a", 0.7295, 0.9845, 0.756], ["O", "1a", 0.7427, 0.9874, 0.2423], ["O", "1a", 0.744, 0.2399, 0.5161], ["O", "1a", 0.7489, 0.2618, 0.9832], ["O", "1a", 0.7561, 0.5154, 0.2598], ["O", "1a", 0.7707, 0.5203, 0.7361], ["O", "1a", 0.7814, 0.7445, 0.9998], ["O", "1a", 0.9895, 0.247, 0.2504]], "relaxed_in": "r²SCAN+U (U = 2.3 eV on Co)", "starting_structure": "a calculated one from the Materials Project"}, "values": {"band_gap_eV": 0.0, "gap_of_one_spin_eV": 1.69, "sizes_of_the_largest_moments_within_atomic_spheres_μB": {"Co": 2.76, "Cu": 0.93, "O": 0.2}}, "ground_state": {"method": "r²SCAN+U", "program": "dft", "energy_above_hull_meV_per_atom": 94, "band_gap_eV": 0.0, "magnetic_order": "ferrimagnetic"}, "notes_on_the_results": {"notes": ["It is a half-metal in HSE06: the minority spin has a gap of 1.69 eV, with the Fermi level about 0.2 eV above the gap's lower edge.", "In r²SCAN+U it isn't a half-metal.", "HSE06's run for the gap ends with other moments than the ground state's: the net moment per formula unit goes from 18.89 to 18.00 μB.", "The remaining notes are on the crystal's structure and ground state.", "The crystal's relaxation began in space group Cmm2 with 40 atoms in the primitive cell, and didn't keep that symmetry.", "The crystal comes out as a metal with its U, which suits insulators: a U favours moments, and an order of charges or orbitals that would open a gap can be missed."]}, "run_times": {"this_property": ["HSE06 single point with band energies, 2 runs (40 atoms, 36 k-points, bands at 11 k-points, spin-polarised): 4.8 to 8.2 min each on 32 vCPUs (Intel Xeon).", "PBEsol+U single point, 6 runs (40 atoms, 8 k-points, spin-polarised): 29 to 83 s each on 4 vCPUs, summing to 5.2 min.", "PBEsol+U search for the lowest filling of the orbitals (40 atoms, 8 k-points, spin-polarised, light settings): 2.0 min on 16 vCPUs (Intel Xeon).", "Together these used 7.8 vCPU-hours."]}}